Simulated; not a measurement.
{"formula": "RuGe", "space_group": "P2_13", "property": "point defect", "of": {"defect": "Ge vacancy"}, "method": {"name": "HSE06 supercell at one k-point, with the atoms held where r²SCAN left them after a search in PBEsol, and corrected for its size, with a higher spin's energy counted from its closed shell's by a second code", "program": "VASP 6.6.1, with our DFT code for the band gap and the permittivities, our DFT code for the step to the valence-band top, our DFT code for the energy of a higher spin against its closed shell, and pydefect 0.10.1 for the correction", "known_error": "This sort of defect wasn't checked systematically, but donors' levels deeper than 0.1 eV were 0.3 eV from measured ones on average, and anion vacancies' 0.5 eV. Any check of this hybrid's levels against measurement, here or in the notes, used r²SCAN's step from the supercell's highest filled level to the valence-band top. None was repeated with the hybrid's own step, which is used here. That step is calculated in our DFT code, and is taken to be the same in VASP. None of those checks against measurement had a state whose energy was counted from its closed shell's by a second code, as one is here."}, "notes": ["The remaining notes are on the crystal's structure and ground state.", "In an intermetallic compound, boride, carbide or silicide of a transition metal, the gap in r²SCAN can be too wide as well as too narrow."], "caution": "Some of these results are doubtful; see the notes after them.", "structure": {"cell": {"a": 4.854}, "sites": [["Ru", "4a", 0.3727, 0.3727, 0.3727], ["Ge", "4a", 0.6639, 0.6639, 0.6639]], "relaxed_in": "r²SCAN", "starting_structure": "a calculated one from the Materials Project"}, "values": {"host_band_gap_eV": 0.61, "stable_charges": [0, -1, -2], "further_charges_may_be_stable": true, "transition_levels": [{"charges": "0/-1", "above_valence_band_eV": null, "below_conduction_band_eV": null}, {"charges": "-1/-2", "above_valence_band_eV": 0.17, "below_conduction_band_eV": 0.44}]}, "ground_state": {"method": "r²SCAN", "program": "our DFT code", "energy_above_hull_meV_per_atom": 7, "magnetic_order": "none"}, "notes_on_the_results": {"notes": ["Charges from +2 to −2 were calculated, in a supercell of 64 atoms whose images lie 9.7 Å apart. There, at one mean-value k-point, away from Γ, VASP relaxed ten defect structures with PBEsol, and then, with r²SCAN, the best at each charge that the defect held. A relaxation stops, often at its first step in the second functional, once it is predicted to gain under 4 meV more in the first or 8 meV in the second, and that gain is counted. One that runs out of steps may have up to 50 meV left. The size correction (after Kumagai and Oba) uses a static permittivity of 54, from our DFT code's perturbation theory with r²SCAN. That functional gives this crystal a direct gap of only 0.29 eV, so the permittivity is a rough one, from a coarse k-mesh that avoids the points of high symmetry.", "VASP then ran HSE06 on three of the defect's structures and on the perfect cell, with the atoms held. Those are the states that were stable in r²SCAN or might become so, and the hybrid hasn't tested any other charge. The valence-band top is the perfect cell's highest level, moved by HSE06's own step from its k-point to the true top, and the gap of 0.6 eV is HSE06's by our DFT code. The step from the perfect cell's highest filled level to the valence-band top is 0.13 eV, by two HSE06 runs in our DFT code on r²SCAN's structures: the perfect supercell at its one k-point, and the crystal's own cell on a k-mesh. Having only one k-point shifts that level, usually downwards through the exact exchange, and counting the step from it cancels that error.", "As the Fermi level rises through the gap, the defect's charge goes from 0 to −1, then −2. (0/−1) isn't settled: at a charge of 0, a further hole may well be held like the one before it, but this method can't show by how much. (−1/−2) lies 0.17 eV above the valence-band top and 0.44 eV below the conduction-band bottom. It isn't known whether the defect can turn positive.", "At a charge of −1, with one unpaired electron and 66% of the atoms' spin on three Ru, its 7 nearest Ru (at first 2.45 to 2.80 Å away) move by under 0.05 Å on average. At a charge of −2, with two unpaired electrons and 76% of the atoms' spin on three Ru, its 7 nearest Ru (at first 2.45 to 2.80 Å away) move by under 0.05 Å on average.", "Where a closed shell's last filled and first empty orbitals lay close in energy and were at least partly localised, our DFT code relaxed it in r²SCAN both without spin and as a triplet. For the charge of −2, where they lay 0.09 eV apart, the triplet was then relaxed in VASP too, and there it lies 0.09 eV lower than the closed shell, and so takes its place. So the spin at −2 is unsure in r²SCAN. Our DFT code then ran HSE06 on both spins, each held at its own structure in r²SCAN. The higher spin's energy is VASP's for the closed shell plus our DFT code's difference, and its atoms' spins are our DFT code's, by Hirshfeld's partition. In HSE06 the triplet at −2 is 0.18 eV lower than the closed shell, and takes its place. No state with opposed spins and no net moment was sought.", "These further numbers aren't settled. By HSE06's own states, at 0, −1 and −2, (0/−1) lies 0.04 eV inside the valence band.", "Each charge's spin was chosen in PBEsol, unless a triplet was run as above, and at a k-point that splits degenerate levels, so a higher one may be the true one.", "The remaining notes are on the crystal's structure and ground state.", "Learned potentials relaxed some other structures of this formula and put them higher, and DFT didn't calculate them, so one may still be lower."]}, "run_times": {"this_property": ["Our DFT code, r²SCAN single point (8 atoms, 5×5×5 k-mesh): 4 s on 4 vCPUs (AMD EPYC 9R45).", "Our DFT code, HSE06 single point with band energies, 4 runs (8 atoms, 128 k-points): from 33 s (bands at 2 k-points) to 2.5 min (bands at 15 k-points) on 16 vCPUs (AMD EPYC), summing to 7.3 min.", "Our DFT code, r²SCAN single point with band energies (8 atoms, 250 k-points, bands at 4 k-points): 8 s on 4 vCPUs (AMD EPYC).", "Our DFT code, r²SCAN DFPT permittivity and Born charges with their ground state (8 atoms, 5×5×5 k-mesh): 4.9 min on 4 vCPUs (AMD EPYC).", "Our DFT code, r²SCAN DFPT Γ-point phonons with their ground state (8 atoms, 5×5×5 k-mesh): 17 min on 4 vCPUs (AMD EPYC).", "pydefect, finite-size charge corrections, 15 runs: 2 to 4 s each on 4 vCPUs, summing to 41 s.", "Our DFT code, r²SCAN relaxation of a supercell's atoms, to compare its spins, 2 runs (63 atoms, 1 k-point): 47 s (2 steps) and 2.7 min (spin-polarised, 3 steps) on 4 vCPUs (Intel Xeon).", "Our DFT code, HSE06 single point of a supercell, to compare its spins, 2 runs (63 atoms, 1 k-point): 4.3 min (spin-polarised) and 6.3 min on 4 vCPUs (Intel Xeon).", "Our DFT code, HSE06 single point of the perfect supercell for the step to the valence-band top (64 atoms, 1 k-point): 60 s on 16 vCPUs (Intel Xeon).", "Our DFT code, HSE06 single point with band edges for the step to the valence-band top (8 atoms, 125 k-points): 70 s on 16 vCPUs (Intel Xeon).", "Its runs, timed or not, include those on the perfect crystal, and the semilocal search for the defect's structures."]}}